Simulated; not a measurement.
{"formula": "CaMg2Rh", "space_group": "Pnma", "property": "electric field gradients and quadrupole couplings", "method": {"name": "r²SCAN", "program": "dft", "known_error": "In our tests on 74 crystals, 83 quadrupole couplings of various elements lay typically 10% from the measured ones, and within 25% four times in five, though small ones can be far off."}, "notes": ["The gradients are for atoms at rest. Vzz is the tensor's principal value of largest size. A coupling is the size of eQVzz/h, for the isotope's tabulated quadrupole moment Q (Stone, IAEA, INDC(NDS)-0833, 2021)."], "caution": "Some of these results are doubtful; see the notes after them.", "values": {"sites": {"Ca": {"Vzz_1e21_V_per_m2": 3.11, "asymmetry": 0.91, "isotope": "43Ca", "quadrupole_coupling_size_MHz": 3.07, "highest_NQR_line_MHz": 0.6}, "Mg": {"Vzz_1e21_V_per_m2": 2.02, "asymmetry": 0.76, "Vzz_axis": "at 89° to its shortest bond (to Rh)", "isotope": "25Mg", "quadrupole_coupling_size_MHz": 9.72, "highest_NQR_line_MHz": 2.67}, "Rh": {"Vzz_1e21_V_per_m2": 3.79, "asymmetry": 0.44}}}, "structure": {"cell": {"a": 7.838, "b": 7.835, "c": 5.68}, "sites": [["Ca", "4c", 0.0343, 0.25, 0.0973], ["Mg", "8d", 0.1652, 0.0578, 0.6043], ["Rh", "4c", 0.3728, 0.25, 0.8809]], "relaxed_in": "r²SCAN", "starting_structure": "a calculated one from the Materials Cloud three-dimensional crystals database, as copied in the data set Massive Atomic Diversity"}, "ground_state": {"method": "r²SCAN", "program": "dft", "energy_above_hull_meV_per_atom": 0, "magnetic_order": "none"}, "notes_on_the_results": {"notes": ["At Ca and Rh, a coarser mesh of k-points may change the gradient by up to a quarter, or by 0.04 × 10²¹ V/m² where it is small.", "Where the asymmetry is near 1, Vzz's sign and axis say little."]}, "run_times": {"this_property": ["r²SCAN single point with electric field gradients, 2 runs (16 atoms): 11 s (250 k-points) and 28 s (560 k-points) on 16 vCPUs (AMD EPYC)."]}}